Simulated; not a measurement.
{"formula": "MgMnSe2", "space_group": "P-4m2", "property": "surface energy and band edges", "of": {"face": "(0 0 1)", "termination": "half a plane of Mg, with Se at 1.50 Å beneath it as cut"}, "method": {"name": "r²SCAN+rVV10 on a slab, with HSE06 for the band edges that are marked so", "program": "dft", "known_error": "Magnets with a gap are untested, and on ten faces of other crystals ionisation energies were on average 0.8 eV too low in r²SCAN and 0.4 eV off in HSE06, and up to 1.7 and 1.1 too low."}, "notes": ["The slab was started in the crystal's magnetic order, and no other was tried at the face.", "The band edges are the crystal's own, and leave out the face's states in the gap.", "The moments are sizes, for each element's outermost atoms, however deep those lie. Each is within a sphere whose radius is about 0.4 of its atom's shortest bond, so a change in that bond at the face changes the value by that alone.", "The cut leaves half of one plane on each side, and a face that ends in a whole plane can have very different values.", "The cut breaks 11.6 Mg–Se (2.56 Å) bonds per nm², for the two new faces together.", "The slab's atoms weren't shaken in DFT, so any distortion that orders the orbitals at the face may have been missed. In our tests with a U on six faces whose ions have a choice of orbitals, shaking lowered two surface energies, by 12 and 23%.", "The slab is bare and stoichiometric. A learned potential (PET-OMat) chose its cut and starting positions, from which r²SCAN+rVV10 relaxed it, with its middle held. A reconstruction may have been missed.", "The remaining notes are on the crystal's structure and ground state.", "Without a U, the gap in r²SCAN+rVV10 of a compound with moments on an open d shell can be several times too narrow.", "r²SCAN+rVV10 can choose the wrong magnetic order, or give one to a crystal that really has none."], "caution": "Some of these results are doubtful; see the notes after them.", "structure": {"cell": {"a": 4.152, "c": 5.878}, "sites": [["Mg", "1a", 0, 0, 0], ["Mn", "1c", 0.5, 0.5, 0.5], ["Se", "2g", 0, 0.5, 0.255]], "relaxed_in": "r²SCAN+rVV10", "starting_structure": "a calculated one, made by putting other elements into a structure from the Materials Project or the Crystallography Open Database and relaxing it with the learned potential PET-OMat", "slab": {"atoms": 32, "thickness_A": 23.5, "surface_cell": {"a": 5.87, "b": 5.87, "gamma": 90.0}}}, "values": {"surface_energy_J_per_m2": 0.88, "ionisation_energy_eV": 7.33, "electron_affinity_eV": 4.49, "ionisation_energy_hse06_eV": 7.9, "electron_affinity_hse06_eV": 4.38, "gap_at_face_eV": 1.89, "filled_surface_states_above_valence_top_eV": 0.95, "tensile_surface_stress_averaged_over_directions_N_per_m": -1.1, "outer_atoms_move_out_from_slab_middle_A": {"Mg": -2.23}, "moment_within_spheres_of_topmost_atoms_μB": {"Mn": 4.14}, "their_moment_within_spheres_in_the_crystal_μB": {"Mn": 4.26}}, "ground_state": {"method": "r²SCAN+rVV10", "program": "dft", "energy_above_hull_meV_per_atom": 29, "magnetic_order": "antiferromagnetic"}, "notes_on_the_results": {"notes": ["Relaxing moves Mg atoms by up to 2.2 Å, so the values are of a face that has rearranged, and may no longer end as it was cut.", "Another cut of this face gives 0.94 J/m²."]}, "run_times": {"this_property": ["The learned potential PET-OMat, first guess at the structure, which DFT may not use (8 atoms): 11 s on 4 vCPUs (AMD EPYC).", "The learned potential PET-OMat, screening and relaxations of candidate slabs, 3 runs (at most 96 atoms): from 37 s (1 face) to 4.0 min (12 faces) on 16 vCPUs, summing to 5.3 min.", "r²SCAN+rVV10 single point, 12 runs (spin-polarised, cell with vacuum): from 14 s (24 atoms, 9 k-points) to 64 s (64 atoms, 8 k-points) on 16 vCPUs (AMD EPYC), summing to 5.7 min.", "r²SCAN+rVV10 single point, 4 runs (spin-polarised): from 10 s (8 atoms, 54 k-points) to 25 s (24 atoms, 4 k-points, cell with vacuum) on 4 vCPUs (AMD EPYC), summing to 70 s.", "r²SCAN+rVV10 relaxation in a fixed cell, 8 runs (spin-polarised, cell with vacuum): from 25 s (24 atoms, 9 k-points, 4 steps) to 49 s (64 atoms, 3 k-points, 4 steps) on 16 vCPUs (AMD EPYC), summing to 4.5 min.", "r²SCAN+rVV10 single point with band energies, 4 runs (spin-polarised, cell with vacuum): from 68 s (32 atoms, 16 k-points, bands at 24 k-points) to 4.0 min (64 atoms, 8 k-points, bands at 18 k-points) on 16 vCPUs (AMD EPYC), summing to 8.0 min.", "r²SCAN+rVV10 single point with band energies (8 atoms, 32 k-points, bands at 1 k-point, spin-polarised): 8 s on 4 vCPUs (AMD EPYC).", "HSE06 single point with band energies (8 atoms, 32 k-points, bands at 2 k-points, spin-polarised): 23 s on 16 vCPUs (AMD EPYC).", "HSE06 single point, 4 runs (spin-polarised, cell with vacuum): from 51 s (24 atoms, 4 k-points) to 2.9 min (40 atoms, 3 k-points) on 16 vCPUs (AMD EPYC), summing to 7.9 min.", "Together these used 8.6 vCPU-hours.", "These runs were for 4 cuts of its faces together."]}}